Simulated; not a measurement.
{"formula": "BaAgAu2Zn2", "space_group": "P-3m1", "property": "electric field gradients and quadrupole couplings", "method": {"name": "r²SCAN", "program": "dft", "known_error": "These runs use's own PAW data, which differ from the ground state's."}, "notes": ["The gradients are for atoms at rest. Vzz is the tensor's principal value of largest size. A coupling is the size of eQVzz/h, for the isotope's tabulated quadrupole moment Q (Stone, IAEA, INDC(NDS)-0833, 2021).", "Spin–orbit coupling is left out, which can move the gradients at and beside Au. In our tests it moved some heavy elements' by next to nothing, and Bi's in Bi₂Se₃ by over half."], "caution": "Some of these results are doubtful; see the notes after them.", "values": {"sites": {"Ba": {"Vzz_1e21_V_per_m2": -9.52, "asymmetry": 0.0, "isotope": "137Ba", "quadrupole_coupling_size_MHz": 54.3, "highest_NQR_line_MHz": 27.2}, "Ag": {"Vzz_1e21_V_per_m2": 4.09, "asymmetry": 0.0}, "Au": {"Vzz_1e21_V_per_m2": 18.0, "asymmetry": 0.0, "Vzz_axis": "along c (towards a neighbouring Zn)", "isotope": "197Au", "quadrupole_coupling_size_MHz": 238, "highest_NQR_line_MHz": 119}, "Zn": {"Vzz_1e21_V_per_m2": 5.85, "asymmetry": 0.0, "isotope": "67Zn", "quadrupole_coupling_size_MHz": 17.3, "highest_NQR_line_MHz": 5.18}}}, "structure": {"cell": {"a": 4.518, "c": 7.496}, "sites": [["Ba", "1a", 0, 0, 0], ["Ag", "1b", 0, 0, 0.5], ["Au", "2d", "1/3", "2/3", 0.3016], ["Zn", "2d", "1/3", "2/3", 0.6607]], "relaxed_in": "r²SCAN", "starting_structure": "a calculated one from the Alexandria database"}, "ground_state": {"method": "r²SCAN", "program": "dft", "energy_above_hull_meV_per_atom": 21, "magnetic_order": "none"}, "notes_on_the_results": {"notes": ["By Löwdin's projections in the DFT code, Au's d orbitals hold 9.75 electrons, and dxy + dx²−y² − (dxz + dyz)/2 − dz² is −0.01, with z along the axis of Vzz. These counts move charge from anions to cations, so they compare only between sites with like neighbours, and to about 0.03 electron. A positive imbalance makes Vzz more positive, but uneven p orbitals, which aren't counted, often outweigh it.", "The gradient at Au is less sure than the known error says. Those of linear gold(I) were 11 to 38% too small, and those of square-planar gold(III) up to 1.9 mm/s off, most of all where the measured one is near zero.", "At Ba, Ag and Zn, a coarser mesh of k-points may change the gradient by up to a quarter, or by 0.04 × 10²¹ V/m² where it is small."]}, "run_times": {"this_property": ["r²SCAN single point with electric field gradients (6 atoms, 3,564 k-points): 1.7 min on 4 vCPUs (Intel Xeon).", "r²SCAN single point with electric field gradients on a coarser k-mesh as a check (6 atoms, 1,728 k-points): 33 s on 4 vCPUs (Intel Xeon).", "r²SCAN single point (6 atoms, 847 k-points): 17 s on 4 vCPUs (AMD EPYC).", "Together these used 10 vCPU-minutes."]}}